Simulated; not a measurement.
{"formula": "Ta2V4Au3C3", "space_group": "C2/c", "property": "plasma frequency and Fermi velocity", "method": {"name": "r²SCAN", "program": "The DFT code and BoltzTraP2 26.3.1", "known_error": "In our tests on 28 metals, its plasma frequencies missed the measured ones by 13% in the median and were mostly too high, most of all in the magnets Fe and FeSn, at 1.7 and 2.6 times the measured."}, "notes": ["BoltzTraP2 interpolated the bands from 3798 irreducible k-points. The sums over the Fermi surface are at 300 K, without spin–orbit coupling. The plasma frequency is Drude's, unscreened. All electrons are taken to have one mean free path λ, which isn't calculated. Correlations that make electrons heavier are left out."], "structure": {"cell": {"a": 9.075, "b": 5.247, "c": 13.608, "beta": 102.83}, "sites": [["Ta", "8f", 0.0517, 0.0828, 0.9067], ["V", "8f", 0.109, 0.4159, 0.0775], ["V", "8f", 0.2246, 0.4169, 0.4224], ["Au", "4e", 0, 0.5462, 0.25], ["Au", "8f", 0.1856, 0.1029, 0.2502], ["C", "4c", 0.25, 0.25, 0], ["C", "8f", 0.0837, 0.251, 0.4999]], "relaxed_in": "r²SCAN", "starting_structure": "a calculated one from the Open Quantum Materials Database"}, "values": {"plasma_frequency_eV": 3.65, "rms_fermi_velocity_1e5_m_per_s": 3.19, "resistivity_times_mean_free_path_1e-16_ohm_m2": 12.8, "lowest_plasma_frequency_eV": 2.76, "highest_plasma_frequency_eV": 4.05, "resistivity_times_mean_free_path_along_best_axis_1e-16_ohm_m2": 10.6, "resistivity_times_mean_free_path_along_worst_axis_1e-16_ohm_m2": 20.9}, "ground_state": {"method": "r²SCAN", "program": "dft", "energy_above_hull_meV_per_atom": 26, "magnetic_order": "none"}, "notes_on_the_results": {"notes": ["The plasma frequency is 4.05 eV along b, 3.99 at 4° from a and 2.76 at 4° from the normal to the ab plane, with a root mean square of 3.65. On their own k-mesh, these sums have 0.66 states per eV and atom at the Fermi level.", "The resistivity times λ is 10.6 × 10⁻¹⁶ Ω m² along b, 10.8 at 5° from a and 20.9 at 5° from the normal to the ab plane, with a harmonic mean of 12.8."]}, "run_times": {"this_property": ["r²SCAN single point with band energies, 14 runs (24 atoms, 192 k-points): from 32 s (bands at 70 k-points) to 3.5 min (bands at 706 k-points) on 16 vCPUs, summing to 19 min.", "BoltzTraP2, band interpolation and Boltzmann transport, 4 runs (24 atoms, 12 bands): from 3 s (70 irreducible k-points) to 9 s (1,411 irreducible k-points) on 4 vCPUs (Intel Xeon), summing to 19 s.", "BoltzTraP2, band interpolation and Boltzmann transport (24 atoms, 12 bands, 3,798 irreducible k-points): 39 s on 32 vCPUs (AMD EPYC).", "Together these used 5.6 vCPU-hours."]}}